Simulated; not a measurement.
{"property": "migration barrier, by several methods", "host": "LiTaO3", "host_structure": "rhombohedral", "defect": "interstitial Na", "charge": 1, "unpaired_electrons": 0, "definition": "The highest point of the lowest path that was found on which the guest can travel without end in at least one direction, counted from the defect's lowest form (a form is a relaxed local minimum), at a fixed charge and spin. As for diffusion in equilibrium, the path needn't pass through that form, though a guest that starts there has to get out of it first. The guest may take a host atom's site while that atom stays beside it (within 3.3 Å for the lowest form, unless the path has a lower one, and about 4.7 Å on the way, or 0.3 Å more in the larger cell). It leaves out the energy to form the defect, and any trapping at others. That path is r²SCAN's, for travel in all three dimensions. Only this charge was tried. It needn't be the stable one at a given Fermi level.", "in_every_method": "The structures are r²SCAN's, in fixed supercells on the host's r²SCAN lattice, and the other methods' values are at those. A method shares the doubts of those that it builds on. There is no zero-point, thermal or spin–orbit term, and the two functionals have no added dispersion term. The values are for supercells with no spin polarisation, and a state with opposite moments on two parts of the defect can be lower. A charged cell has a uniform background, and no correction, which would nearly cancel in a barrier.", "check_against_measurements": "The only measured barriers of interstitials in oxides were of H, Li and He in TiO₂, SnO₂ and In₂O₃. The methods agreed far better with each other than with those. The search can miss a lower form or path, which no later method would mend, and a measured barrier can include trapping or be along a harder direction.", "methods": [{"method": "r²SCAN", "program": "dft", "how": "Plane-wave PAW DFT, on the host's r²SCAN lattice, with the supercell fixed and all atoms free. Forms were relaxed from many starts and joined by climbing-image elastic bands, in r²SCAN at 420 eV, in 80 sites with one mean-value k-point. The search then went on from its low forms and hops in 250 sites with the Γ point. In all it took 156 relaxations and 93 bands in r²SCAN. r²SCAN's barrier is from single points on the deciding structures, at 520 eV with one mean-value k-point. Those runs were made earlier, and aren't among the times below.", "known_error": "It missed 5 measured barriers in oxides by 0.42 eV on average (at worst 1.16 too low).", "barrier_eV": 2.26}, {"method": "HSE06", "program": "dft", "how": "r²SCAN's value, plus the change from r²SCAN to HSE06 in self-consistent single points, in 80 sites at 520 eV with one mean-value k-point.", "known_error": "It missed 5 measured barriers in oxides by 0.44 eV on average (at worst 1.17 too low).", "barrier_eV": 2.29}, {"method": "RPA+ on r²SCAN's orbitals", "program": "dft", "how": "r²SCAN's value, plus the change from r²SCAN to exact exchange with random-phase correlation and a local short-range correction, evaluated once on r²SCAN's orbitals. That is for the whole cell of 80 sites at 500 eV, without the cores' correlation, at the one k-point (½, ½, 0).", "known_error": "It missed 5 measured barriers in oxides by 0.47 eV on average (at worst 1.16 too low). Another k-point moved its change by up to 0.24 eV in a test with a small gap, and by 0.03 or less in four others.", "barrier_eV": 2.29, "each_run_with_its_scf": ["12.3 minutes on 32 vCPUs, with 19 GiB", "13.5 minutes on 32 vCPUs, with 19 GiB"]}, {"method": "RPA+ on HSE06's orbitals", "program": "dft", "how": "HSE06's value, plus the change from HSE06 to exact exchange with random-phase correlation and a local short-range correction, evaluated once on HSE06's orbitals. That is for the whole cell of 80 sites at 500 eV, without the cores' correlation, at the one k-point (½, ½, 0).", "known_error": "It missed 5 measured barriers in oxides by 0.47 eV on average (at worst 1.16 too low). Other k-points moved its change by up to 0.05 eV in five hops in Si and Ge.", "barrier_eV": 2.3, "each_run_with_its_scf": ["12.6 minutes on 32 vCPUs, with 28 GiB", "15.6 minutes on 32 vCPUs, with 28 GiB"]}, {"method": "CCSD(T) embedded in RPA+", "program": "dft", "how": "The value in RPA+ on HSE06's orbitals, plus the change when coupled cluster with singles, doubles and perturbative triples replaces it for a region around the defect, in the same cell and at the same k-point. It keeps about 8 to 11 virtual natural orbitals for each occupied one, with an MP2 correction for more. The rest of the crystal stays in RPA+.", "known_error": "It missed 5 measured barriers in oxides by 0.46 eV on average (at worst 1.13 too low). A larger region or more virtual orbitals moved it by up to 0.03 eV in five simple closed-shell hops.", "why_null": "It wasn't run, since a region of whole shells, with all the nearest neighbours of the atoms that change, would have over about 48 occupied orbitals, the limit that was set for these machines' memory.", "barrier_eV": null}], "structures": {"about": "r²SCAN's places in the smaller cell, in Å, of the atoms near the change, at the minimum and then at the saddle, where like atoms are paired by nearness. The saddle needn't lie beside the minimum, so the arrows needn't show a single hop, and an atom's periodic image may be nearer to the guest than the place that is shown.", "unit_cell_ang": [[5.137, 0.0, 0.0], [-2.568, 4.449, 0.0], [0.0, 0.0, 13.802]], "supercell_ang": [[-5.137, 8.897, 0.0], [5.137, 8.897, 0.0], [-5.137, -2.966, -9.201]], "atoms": ["Na 0.00 0.00 0.00 → -1.29 -0.71 1.53", "Li 2.57 1.49 -0.87 → 0.12 0.04 -0.46", "Li -2.56 -1.50 2.10 → -2.69 -1.49 3.48", "O -4.49 -1.52 2.78 → -4.51 -1.52 2.80", "O -1.13 -1.75 0.51 → -0.82 -1.95 0.09", "O -1.65 0.22 2.74 → -1.74 0.43 3.07", "O 0.72 1.47 -1.82 → 0.60 1.43 -1.82", "O 2.11 0.00 0.49 → 1.89 -0.07 0.48", "O -1.56 -3.13 2.82 → -1.60 -3.08 2.72", "O 3.43 3.09 -1.83 → 3.46 3.14 -1.85", "O 3.51 -0.07 -1.83 → 3.57 -0.13 -1.81", "Li 2.55 1.50 -2.93 → 2.52 1.46 -2.46", "O 1.58 2.73 0.46 → 1.55 2.78 0.46", "O 0.95 -1.26 -1.83 → 0.99 -1.24 -1.87", "O 4.16 1.73 0.47 → 4.19 1.66 0.47", "O -1.01 1.84 0.49 → -0.94 1.65 0.53", "O -3.24 -2.99 5.08 → -3.18 -2.95 5.01", "O -3.22 -0.03 0.44 → -3.07 -0.03 0.48", "O -3.56 -0.14 5.08 → -3.59 -0.22 5.04", "O -1.57 -0.18 -1.82 → -1.55 -0.18 -1.88", "O 0.61 -1.49 2.73 → 0.46 -1.45 2.69", "O -3.52 -2.77 0.45 → -3.50 -2.76 0.40", "O -0.94 -1.27 5.07 → -1.00 -1.27 5.07", "Ta 2.58 1.51 1.64 → 2.55 1.47 1.44", "Ta -2.58 -1.47 6.05 → -2.59 -1.48 6.15", "Ta -2.63 1.49 1.43 → -2.65 1.61 1.49", "Ta -0.04 -2.98 1.43 → 0.07 -3.08 1.38", "Ta 0.00 0.02 -3.15 → 0.02 0.03 -3.22", "Ta -0.05 -0.02 3.75 → 0.01 0.08 3.86", "Ta -2.61 -1.49 -0.89 → -2.58 -1.49 -0.92", "Ta 2.58 -1.49 -0.86 → 2.60 -1.44 -0.85", "Ta -5.11 -0.01 3.78 → -5.19 0.02 3.75", "Ta -2.60 -4.41 3.78 → -2.56 -4.43 3.70", "Ta -0.02 3.00 -0.86 → -0.03 2.96 -0.82", "Ta 5.12 2.97 -0.87 → 5.08 2.96 -0.87", "Li -5.17 -2.96 4.43 → -5.14 -2.94 4.41", "Li 5.12 0.03 -0.14 → 5.20 0.00 -0.13", "Ta -5.13 -2.94 1.43 → -5.09 -2.92 1.42", "Li 2.54 4.45 -0.15 → 2.53 4.45 -0.16", "Li -2.59 1.53 4.44 → -2.54 1.47 4.56", "Li -0.03 -2.98 4.45 → -0.04 -2.93 4.40", "O 1.61 -2.70 0.46 → 1.72 -2.79 0.51", "O -4.21 -4.24 2.77 → -4.21 -4.23 2.76", "O 0.97 1.34 2.79 → 0.98 1.34 2.79"]}, "run_times": ["r²SCAN single point, in the DFT code, 2 runs (81 atoms): 8 to 10 s each on 16 vCPUs (AMD EPYC).", "HSE06 single point, in the DFT code, 2 runs (81 atoms): 35 to 36 s each on 16 vCPUs (AMD EPYC).", "RPA+ single point on r²SCAN's orbitals, in the DFT code, 2 runs (81 atoms): 742 to 811 s each on 32 vCPUs (AMD EPYC).", "RPA+ single point on HSE06's orbitals, in the DFT code, 2 runs (81 atoms): 756 to 939 s each on 32 vCPUs (AMD EPYC)."]}